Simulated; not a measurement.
{"material": "amorphous SiO₂/largely crystalline HfO₂ with an oxide layer of 50% Nb and 50% Tb", "family": "dipole layers between amorphous silica and largely crystalline hafnia", "design": {"dopant": "Nb", "codopant": "Tb", "share": 50}, "added_cations_1e14_per_cm2": {"Nb": 3.63, "Tb": 3.63}, "method": "Learned potentials made this structure. NEP89 quenched the two films, and PET-MAD relaxed them, and then, with every mass set to 25 u, melted the middle of the stack at 5000 K, held it at 3200 K for 4.5 ps, cooled it to 1400 K in 9 ps and then to 100 K, and relaxed it. r²SCAN in our DFT code at 500 eV (PAW, Γ point, dipole correction) then relaxed it for up to 12 steps, towards 0.12 eV/Å. Atoms tagged 0 stayed where the potentials put them, and those tagged 2 moved as one body. The undoped stacks' and crystalline oxides' values were calculated beforehand in our DFT code, with the same PAW files. A threshold shift is the vacuum step of a blank, which is the same stack with a layer of HfO₂, less this stack's. The learned potential is poor for open 4f shells, so it melted Y in place of Tb, and only the DFT relaxation tells the two apart. There Tb is trivalent, with its 4f electrons held in the core, so their levels are left out of the gap.", "check_against_measurements": "This method missed its check: for six elements, differences between mean shifts were 0.32 V off, where 0.25 was allowed and predicting no change gives 0.44. That supports a large change's direction, and not its size. The other quantities are unchecked. No measured shift was compared for Nb. No measured shift was compared for Tb.", "limits": "There is no silicon channel, gate metal or fixed charge, and the layer was put at the interface by hand. The potentials have no explicit long-range electrostatics. PET-MAD's energies favour large dipoles more than r²SCAN's do, so it probably exaggerates differences between layers. The slab's free faces can set its gap. The melt's height is fixed by an assumed volume for each oxide, which the added thickness mostly repeats.", "note": "This is one small glass. Its step scatters from glass to glass by 0.6 to 1.2 V, depending on the layer, so only the mean of many is a prediction. A state's shares are as our DFT code divides it among the atoms, and another division would give other shares.", "caution": "Some of these results are doubtful; see the notes after them.", "zero_of_the_shifts": "The blank only adds HfO₂ to HfO₂, which should shift nothing, yet its vacuum step lies 0.26 ± 0.05 V from that of the stack with no layer, for an unknown cause. So the zero of these shifts is unsure by about that much, and those from the blank were mostly more negative than the measured ones. This layer's mean shift is negative from the blank and positive from the stack with no layer, so the calculation doesn't show which way it moves a threshold.", "threshold_shift_of_all_cells_V": {"mean": -0.138, "standard_error": 0.072, "cells": 128, "mean_from_the_stack_with_no_layer": 0.127}, "r2SCAN": {"vacuum_step_hafnia_less_silica_eV": -2.167, "slab_gap_eV": 2.262, "highest_filled_state_shares": {"O": 0.95, "Si": 0.03, "Hf": 0.0, "Nb": 0.02, "Tb": 0.0}, "lowest_empty_state_shares": {"O": 0.34, "Si": 0.0, "Hf": 0.09, "Nb": 0.57, "Tb": 0.0}, "threshold_shift_V": 0.674, "largest_force_left_eV_per_angstrom": 0.562, "dopants": {"Nb": {"effective_coordination_number": 4.97, "oxygen_bond_angstrom": 1.953, "share_of_its_oxygens_on_Si": 0.29, "share_of_its_oxygens_on_Hf": 0.52}, "Tb": {"effective_coordination_number": 5.43, "oxygen_bond_angstrom": 2.286, "share_of_its_oxygens_on_Si": 0.35, "share_of_its_oxygens_on_Hf": 0.59}}, "Si_O_Si_bridges": 42, "oxygens_on_one_Si": 12, "O_O_bonds": 0}, "HSE06_on_that_structure": {"vacuum_step_hafnia_less_silica_eV": -2.319, "slab_gap_eV": 3.383}, "structure_from_the_learned_potentials": {"cell_angstrom": [10.5, 10.5, 29.0], "elements": "O Si Si O O Si Si O O Si O O Si O O O O O Si O O O O O O O O O Si O O Si O O O Si Si O O O Si O O O Si O O Si O O Si Si Si O Si O O O O Si O O Si Si Si O Si Si O O O O Hf Hf O Hf Hf O O O Hf Hf O O O O O O O O O O Hf O O O Hf Hf Hf O O O O O O Hf O Hf O O O O O O O O O Hf Hf Hf O O O Hf O O O Hf O O Hf Hf Hf O O Hf O O Hf O O Hf O Hf O O O Nb Nb O O Tb O O Tb O O Tb O O O Nb O O O Nb O Tb", "tags": "100010111110100100110000101010101110111100001000010111000110101000100110121112112212122212122221121221112221121211222221211111121211212222111122111111111111111111111111", "positions_angstrom": [[0.704, 8.308, 9.78], [2.773, 7.508, 5.893], [5.548, 6.995, 6.697], [3.584, 1.217, 7.638], [1.18, 4.523, 10.662], [3.217, 6.475, 8.404], [10.248, 5.284, 10.444], [0.643, 2.05, 11.62], [3.251, 10.228, 9.824], [3.673, 8.795, 10.564], [8.511, 2.345, 9.098], [2.497, 7.604, 7.493], [1.685, 3.03, 10.929], [8.548, 8.969, 5.735], [0.393, 4.509, 6.472], [9.96, 10.319, 9.891], [6.854, 7.806, 7.209], [10.115, 5.268, 8.835], [3.463, 1.229, 9.228], [3.152, 9.032, 12.166], [9.142, 8.653, 8.306], [6.147, 5.694, 5.936], [2.276, 0.732, 5.506], [8.913, 0.657, 7.272], [2.892, 3.275, 12.032], [10.33, 0.14, 5.128], [4.303, 0.112, 14.068], [8.212, 4.478, 7.179], [9.925, 1.296, 12.368], [4.796, 1.503, 5.356], [9.126, 4.248, 10.974], [2.027, 4.667, 6.426], [3.226, 7.35, 9.882], [7.96, 8.422, 10.533], [4.818, 2.026, 9.665], [0.05, 9.358, 8.726], [5.421, 3.522, 9.409], [2.25, 2.229, 9.646], [5.302, 8.842, 10.443], [1.826, 0.172, 14.128], [6.69, 4.342, 6.636], [7.545, 0.778, 5.012], [4.416, 7.71, 5.741], [2.776, 3.269, 6.016], [6.763, 9.531, 10.618], [5.593, 3.934, 7.778], [2.401, 5.958, 5.458], [9.656, 5.201, 7.287], [9.346, 6.672, 6.676], [7.535, 4.366, 15.398], [8.824, 0.057, 5.74], [4.268, 4.319, 11.904], [0.86, 1.268, 14.956], [6.808, 9.929, 12.213], [1.202, 10.078, 5.833], [2.55, 5.073, 7.914], [4.798, 6.534, 8.057], [10.114, 6.664, 11.224], [4.446, 4.534, 10.276], [6.364, 1.635, 5.769], [6.75, 3.569, 10.317], [6.475, 1.238, 7.351], [8.232, 2.985, 10.578], [3.366, 1.736, 6.123], [7.773, 1.135, 8.334], [0.888, 9.844, 7.424], [3.054, 9.578, 13.729], [8.456, 7.984, 7.001], [6.737, 3.186, 5.524], [4.013, 5.656, 12.742], [7.117, 0.166, 9.51], [1.851, 8.677, 5.24], [4.47, 2.85, 19.888], [4.618, 2.143, 23.562], [6.241, 7.414, 20.12], [6.706, 0.607, 18.647], [4.824, 8.852, 19.685], [2.867, 0.995, 23.986], [1.335, 6.932, 18.686], [5.73, 8.16, 14.386], [2.865, 10.061, 22.459], [6.37, 10.059, 22.457], [9.742, 7.182, 20.072], [4.618, 3.396, 21.98], [9.928, 4.253, 20.149], [6.37, 8.686, 23.927], [9.868, 8.685, 23.938], [8.129, 8.648, 21.976], [9.855, 9.787, 20.276], [2.865, 6.247, 23.988], [8.914, 8.125, 12.968], [4.618, 0.672, 22.172], [9.865, 4.805, 22.463], [8.117, 5.924, 22.168], [6.369, 0.994, 23.985], [0.195, 0.782, 16.347], [9.925, 0.369, 18.138], [4.617, 7.394, 23.559], [0.872, 8.46, 19.958], [1.109, 8.648, 21.976], [8.12, 3.398, 21.979], [8.315, 9.686, 18.233], [4.194, 7.269, 18.563], [6.596, 9.883, 20.364], [1.117, 0.675, 22.17], [2.864, 4.807, 22.466], [4.616, 5.921, 22.173], [7.936, 3.403, 19.814], [6.335, 4.687, 20.334], [6.369, 3.436, 23.934], [5.85, 9.327, 17.972], [8.12, 0.675, 22.167], [0.728, 1.538, 19.168], [1.044, 9.521, 18.231], [1.116, 3.396, 21.983], [2.863, 8.687, 23.927], [6.367, 6.246, 23.986], [8.12, 2.142, 23.561], [6.367, 4.808, 22.462], [5.867, 5.963, 18.698], [4.618, 8.646, 21.976], [6.392, 2.147, 20.02], [1.14, 4.239, 18.216], [2.652, 0.51, 18.671], [4.609, 0.712, 19.229], [4.384, 3.562, 15.534], [7.494, 4.258, 18.052], [8.119, 7.394, 23.558], [5.908, 5.924, 16.608], [9.863, 3.434, 23.937], [6.14, 3.559, 16.585], [2.731, 3.903, 16.734], [1.114, 7.395, 23.56], [3.378, 9.953, 17.144], [9.864, 6.242, 23.988], [9.868, 10.056, 22.461], [9.867, 0.991, 23.988], [1.115, 5.922, 22.172], [8.049, 8.338, 19.778], [9.853, 5.783, 16.73], [2.756, 1.875, 20.54], [10.246, 5.75, 18.627], [2.867, 3.436, 23.938], [1.116, 2.141, 23.565], [2.892, 4.389, 20.318], [7.47, 10.155, 15.025], [1.911, 2.544, 15.322], [9.733, 8.631, 11.156], [7.414, 8.888, 13.734], [10.186, 1.717, 13.945], [10.025, 10.194, 12.352], [2.521, 7.894, 17.06], [5.228, 3.338, 12.747], [4.792, 4.135, 18.19], [4.446, 6.401, 14.651], [2.802, 9.475, 20.182], [6.141, 1.553, 16.893], [5.412, 9.902, 15.904], [8.527, 1.755, 18.721], [8.005, 7.359, 15.219], [3.055, 8.327, 14.802], [7.99, 5.983, 16.3], [2.938, 2.509, 18.222], [2.863, 5.82, 16.215], [7.879, 6.752, 18.286], [1.429, 3.195, 19.888], [8.526, 1.893, 11.759], [3.798, 2.224, 13.83]]}, "structure_after_r2SCAN": {"cell_angstrom": [10.5, 10.5, 29.0], "elements": "O Si Si O O Si Si O O Si O O Si O O O O O Si O O O O O O O O O Si O O Si O O O Si Si O O O Si O O O Si O O Si O O Si Si Si O Si O O O O Si O O Si Si Si O Si Si O O O O Hf Hf O Hf Hf O O O Hf Hf O O O O O O O O O O Hf O O O Hf Hf Hf O O O O O O Hf O Hf O O O O O O O O O Hf Hf Hf O O O Hf O O O Hf O O Hf Hf Hf O O Hf O O Hf O O Hf O Hf O O O Nb Nb O O Tb O O Tb O O Tb O O O Nb O O O Nb O Tb", "tags": "100010111110100100110000101010101110111100001000010111000110101000100110121112112212122212122221121221112221121211222221211111121211212222111122111111111111111111111111", "positions_angstrom": [[0.778, 8.296, 9.714], [2.773, 7.508, 5.893], [5.548, 6.995, 6.697], [3.584, 1.217, 7.638], [1.106, 4.373, 10.617], [3.217, 6.475, 8.404], [10.237, 5.229, 10.421], [0.508, 1.927, 11.556], [3.354, 10.162, 9.749], [3.765, 8.718, 10.456], [8.434, 2.355, 9.155], [2.497, 7.604, 7.493], [1.57, 2.872, 10.86], [8.548, 8.969, 5.735], [0.393, 4.509, 6.472], [10.018, 10.285, 9.943], [6.854, 7.806, 7.209], [10.115, 5.268, 8.835], [3.458, 1.176, 9.207], [3.19, 8.923, 11.983], [9.142, 8.653, 8.306], [6.147, 5.694, 5.936], [2.276, 0.732, 5.506], [8.913, 0.657, 7.272], [2.853, 3.188, 11.872], [10.33, 0.14, 5.128], [4.386, -0.051, 13.85], [8.212, 4.478, 7.179], [9.765, 1.298, 12.388], [4.796, 1.503, 5.356], [9.02, 4.318, 10.956], [2.027, 4.667, 6.426], [3.243, 7.295, 9.851], [8.022, 8.363, 10.757], [4.761, 2.035, 9.704], [0.05, 9.358, 8.726], [5.348, 3.538, 9.383], [2.152, 2.053, 9.61], [5.397, 8.751, 10.357], [1.857, -0.145, 13.848], [6.69, 4.342, 6.636], [7.545, 0.778, 5.012], [4.416, 7.71, 5.741], [2.776, 3.269, 6.016], [6.817, 9.504, 10.631], [5.593, 3.934, 7.778], [2.401, 5.958, 5.458], [9.656, 5.201, 7.287], [9.346, 6.672, 6.676], [7.898, 3.784, 14.964], [8.824, 0.057, 5.74], [3.907, 4.55, 11.705], [1.068, 1.03, 14.729], [6.804, 9.964, 12.19], [1.202, 10.078, 5.833], [2.55, 5.073, 7.914], [4.798, 6.534, 8.057], [10.223, 6.621, 11.15], [4.293, 4.571, 10.105], [6.364, 1.635, 5.769], [6.63, 3.6, 10.362], [6.475, 1.238, 7.351], [8.126, 3.045, 10.608], [3.366, 1.736, 6.123], [7.773, 1.135, 8.334], [0.888, 9.844, 7.424], [3.175, 9.374, 13.536], [8.456, 7.984, 7.001], [6.737, 3.186, 5.524], [3.476, 5.914, 12.349], [7.184, 0.09, 9.481], [1.851, 8.677, 5.24], [4.773, 2.284, 19.485], [4.928, 1.564, 23.137], [6.539, 6.864, 19.686], [7.012, 0.06, 18.24], [5.119, 8.307, 19.229], [3.177, 0.416, 23.562], [1.631, 6.37, 18.267], [6.06, 7.861, 13.917], [3.175, 9.482, 22.034], [6.68, 9.48, 22.032], [10.036, 6.624, 19.633], [4.928, 2.817, 21.556], [10.239, 3.707, 19.73], [6.68, 8.107, 23.502], [10.178, 8.106, 23.514], [8.439, 8.069, 21.551], [10.162, 9.221, 19.869], [3.176, 5.668, 23.563], [9.484, 7.968, 13.006], [4.928, 0.092, 21.747], [10.175, 4.226, 22.038], [8.427, 5.345, 21.743], [6.679, 0.415, 23.56], [0.558, 0.473, 16.148], [10.222, -0.168, 17.83], [4.927, 6.815, 23.134], [1.177, 7.885, 19.537], [1.42, 8.069, 21.551], [8.43, 2.819, 21.554], [8.623, 9.138, 17.833], [4.508, 6.72, 18.124], [6.896, 9.316, 19.943], [1.427, 0.096, 21.745], [3.174, 4.228, 22.041], [4.926, 5.342, 21.748], [8.242, 2.842, 19.416], [6.646, 4.14, 19.913], [6.679, 2.857, 23.509], [6.157, 8.794, 17.546], [8.43, 0.096, 21.742], [1.004, 0.986, 18.905], [1.335, 8.976, 17.837], [1.426, 2.817, 21.558], [3.173, 8.108, 23.502], [6.677, 5.667, 23.561], [8.43, 1.562, 23.136], [6.677, 4.229, 22.038], [6.2, 5.421, 18.273], [4.929, 8.067, 21.551], [6.699, 1.596, 19.622], [1.446, 3.732, 17.792], [2.93, -0.014, 18.322], [4.906, 0.179, 18.836], [4.735, 2.93, 15.276], [7.815, 3.716, 17.666], [8.429, 6.815, 23.134], [6.259, 5.327, 16.188], [10.173, 2.854, 23.512], [6.531, 3.021, 16.186], [3.159, 3.5, 16.449], [1.424, 6.816, 23.135], [3.688, 9.417, 16.851], [10.174, 5.663, 23.563], [10.178, 9.477, 22.036], [10.177, 0.412, 23.563], [1.425, 5.343, 21.747], [8.342, 7.773, 19.344], [10.152, 5.346, 16.281], [3.082, 1.338, 20.165], [10.527, 5.208, 18.176], [3.177, 2.857, 23.513], [1.427, 1.562, 23.14], [3.202, 3.858, 19.905], [7.776, 9.722, 14.848], [2.215, 2.237, 14.968], [9.891, 8.57, 11.145], [7.792, 8.693, 13.402], [10.281, 1.605, 13.922], [9.567, 10.205, 12.358], [2.82, 7.371, 16.65], [5.015, 3.996, 12.772], [5.055, 3.617, 17.789], [4.762, 6.018, 14.084], [3.099, 8.918, 19.786], [6.47, 1.029, 16.528], [5.593, 9.464, 15.496], [8.83, 1.208, 18.358], [8.19, 6.818, 14.701], [3.392, 8.085, 14.526], [8.289, 5.471, 15.8], [3.182, 1.982, 17.866], [3.289, 5.355, 15.739], [8.173, 6.226, 17.835], [1.734, 2.67, 19.465], [8.4, 2.03, 11.857], [3.983, 2.072, 13.483]]}, "notes_on_the_results": {"known_limit": "Where our DFT code holds a lanthanide's 4f shell in the core, it uses pslibrary's PAW files with an added f projector. That projector was set by agreement with VASP, so a repeat in VASP isn't wholly independent. "}, "run_times": ["melt and quench of 2 cells with the learned potential PET-MAD, 64 runs (168 atoms): 2,110 to 5,756 s each on 4 vCPUs (AMD EPYC, Intel Xeon).", "r²SCAN relaxation in our DFT code, 128 runs (168 atoms): 141 to 1,227 s each on 16 vCPUs (AMD EPYC, Intel Xeon).", "HSE06 single point in our DFT code, 4 runs (168 atoms): 643 to 1,823 s each on 16 vCPUs (AMD EPYC, Intel Xeon)."]}